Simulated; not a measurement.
{"formula": "Na3PS4", "space_group": "P-42_1c", "property": "spin–orbit splittings at the band edges", "method": {"name": "r²SCAN with spin–orbit coupling", "program": "dft", "known_error": "In our tests on 11 semiconductors with no atom heavier than tellurium, r²SCAN's split-off energies were typically 5% under the measured ones (in Carrier and Wei, arXiv:cond-mat/0403409), while its gaps are usually too narrow, and its spin splittings have had only one test against measurement (Sakano et al., arXiv:1205.3005)."}, "notes": ["The bands, and so the gap, were made self-consistent with spin–orbit coupling, with no atom moved.", "The remaining notes are on the crystal's structure and ground state.", "The gap in r²SCAN is typically 20 to 30% too narrow, by our tests."], "structure": {"cell": {"a": 6.925, "c": 7.114}, "sites": [["Na", "2a", 0, 0, 0], ["Na", "4d", 0, 0.5, 0.0844], ["P", "2b", 0, 0, 0.5], ["S", "8e", 0.151, 0.1914, 0.3349]], "relaxed_in": "r²SCAN", "starting_structure": "a measured one from the Crystallography Open Database"}, "values": {"r²SCAN_gap_without_the_coupling_eV": 2.68, "r²SCAN_gap_with_the_coupling_eV": 2.66, "valence_top_at": "Γ", "conduction_bottom_at": "Γ", "valence_spin_splitting_meV": 0, "valence_spin_splitting_coefficient_α_eV_Å": "under 0.05", "conduction_spin_splitting_meV": 0, "conduction_spin_splitting_coefficient_α_eV_Å": "under 0.05"}, "measured": ["Measured: band gap 4.05 eV (powder, UV-vis diffuse reflectance)."], "ground_state": {"method": "r²SCAN", "program": "dft", "energy_above_hull_meV_per_atom": 0, "magnetic_order": "none"}, "notes_on_the_results": {"notes": ["Without the coupling, the valence edge at Γ has three levels within 38 meV. With it, the second pair of levels there lies 16 meV lower than the first, and the third 64 meV lower. The closest fit to one threefold level has a split-off energy of 44 meV. That doesn't count as a value, since unrelated levels can fit so small an energy by chance.", "Without the coupling, the conduction edge isn't a threefold level that lies clear of the other bands, so it gets no split-off energy.", "Spins at the valence edge: the band's two branches lie within 1 meV of each other. Near Γ they have no splitting that is linear in k, or one with a coefficient under 0.05 eV Å. The fit gives about 0.011, which is too small to be resolved here.", "Spins at the conduction edge: the band's two branches lie within 1 meV of each other. Near Γ they have no splitting that is linear in k, or one with a coefficient under 0.05 eV Å.", "The remaining notes are on the crystal's structure and ground state.", "An estimate puts this formula's other structure higher. It rests on a stored DFT result in the DFT code's r²SCAN+rVV10, shifted by a fit to the scale of the DFT code's r²SCAN. Only the shift depends on a structure that a learned potential relaxed."]}, "run_times": {"this_property": ["r²SCAN+SOC single point with band energies (16 atoms, 36 k-points, with a search for the band edges over many further k-points): 38 s on 16 vCPUs (AMD EPYC)."]}}